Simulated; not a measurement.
{"formula": "Mo6Ni6C", "space_group": "Fd-3m", "property": "Bader charges", "method": {"name": "r²SCAN, with Bader's analysis of the density", "program": "our DFT code", "known_error": "In our tests on over 100 crystals, our DFT code's and VASP's mean charges of an element differed by 0.01 e in the median, and by about 0.3 e at most, in perchlorates, where our DFT code's match a calculation with all the electrons."}, "notes": ["A Bader charge is not an oxidation state: in a salt it's usually smaller, and in an alloy it also counts how the atoms share the space.", "Our own script averages the atoms' charges, and gives any maximum of the density on a bond between two like atoms of a non-metal or metalloid to those atoms.", "Electrons between the atoms, as in an electride, count as an atom's unless the density has a maximum there."], "values": {"mean_charges_e": {"Mo": 0.63, "Ni": -0.38, "C": -1.56}, "mean_basin_volumes_Å3": {"Mo": 13.9, "Ni": 10.9, "C": 9.8}}, "structure": {"origin_choice": 2, "cell": {"a": 10.827}, "sites": [["Mo", "48f", 0.4258, 0.125, 0.125], ["Ni", "16c", 0, 0, 0], ["Ni", "32e", 0.2082, 0.2082, 0.2082], ["C", "8b", 0.375, 0.375, 0.375]], "relaxed_in": "r²SCAN", "starting_structure": "a calculated one from the Materials Project"}, "ground_state": {"method": "r²SCAN", "program": "our DFT code", "energy_above_hull_meV_per_atom": 0, "magnetic_order": "none"}, "run_times": {"this_property": ["Our DFT code, r²SCAN single point with Bader charges (26 atoms, 7×7×7 k-mesh): 23 s on 16 vCPUs (AMD EPYC)."]}}